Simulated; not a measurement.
{"formula": "RbMgAlS3", "space_group": "Cmcm", "property": "Bader charges", "method": {"name": "r²SCAN, with Bader's analysis of the density", "program": "our DFT code", "known_error": "In our tests on over 100 crystals, our DFT code's and VASP's mean charges of an element differed by 0.01 e in the median, and by about 0.3 e at most, in perchlorates, where our DFT code's match a calculation with all the electrons."}, "notes": ["A Bader charge is not an oxidation state: in a salt it's usually smaller, and in an alloy it also counts how the atoms share the space.", "Our own script averages the atoms' charges, and gives any maximum of the density on a bond between two like atoms of a non-metal or metalloid to those atoms.", "The remaining notes are on the crystal's structure and ground state.", "The gap in r²SCAN is typically 20 to 30% too narrow, by our tests."], "values": {"mean_charges_e": {"Rb": 0.84, "Mg": 1.71, "Al": 2.34, "S": -1.63}, "mean_basin_volumes_Å3": {"Rb": 28.4, "Mg": 5.8, "Al": 5.0, "S": 35.4}}, "structure": {"cell": {"a": 3.772, "b": 14.958, "c": 10.322}, "sites": [["Rb", "4c", 0, 0.2576, 0.25], ["Mg", "4a", 0, 0, 0], ["Al", "4c", 0, 0.5363, 0.25], ["S", "4c", 0, 0.9446, 0.25], ["S", "8f", 0, 0.389, 0.5661]], "relaxed_in": "r²SCAN", "starting_structure": "a calculated one from the Alexandria database"}, "ground_state": {"method": "r²SCAN", "program": "our DFT code", "energy_above_hull_meV_per_atom": 45, "magnetic_order": "none"}, "run_times": {"this_property": ["Our DFT code, r²SCAN single point with Bader charges (12 atoms, 144 k-points): 30 s on 4 vCPUs (Intel Xeon)."]}}